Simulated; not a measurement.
{"formula": "Ca5MgZn6", "space_group": "Immm", "property": "orbital make-up of the electronic states", "method": {"name": "r²SCAN, with Löwdin's projections of the states", "program": "our DFT code", "known_error": "In our tests on 61 crystals, our DFT code and VASP agreed within 0.05 eV on a centre and 1 point on a share nine times in ten, but another choice of orbitals often changes a share by 10 to 60% of itself, and typically moves a centre by 0.1 eV, or by 0.3 for an early metal's d and 0.7 for a metal's p."}, "notes": ["Our DFT code projects the states on free atoms' orbitals, made orthogonal by Löwdin's method, and our own script averages over energy, so counts and shares are approximate.", "A shell's centre is the mean energy of the middle 80% of its filled states, over all its element's atoms, and its marks are the means around their 10% and 90% points. Its count includes its share of the bonds, so a formally empty shell has one too.", "In our tests against measurement (in arXiv:1505.05245 and arXiv:2007.11150), r²SCAN put the d states of Zn and Cd 1.6 to 3.2 eV too high.", "Energies are from the Fermi level, and states are counted down to −17 eV. A shell may have gaps between its marks, so its centre is a mean and needn't be a level. Weight in a distant band can pull a mark far out, and the centre too.", "Densities of states are of both spins, and are converged to about 5%, except beside narrow peaks and in dips. Those at the Fermi level are averaged over about 0.1 eV, so beside a steep edge they take in its tail.", "The empty d shell of Ca is projected on for the shares, and not for the counts.", "The d shell of Ca is wide enough to take in part of the neighbours' states, so its weight at the Fermi level can be too high."], "caution": "Some of these results are doubtful; see the notes after them.", "values": {"filled_shells": {"Zn 3d": {"electrons_per_atom": 10.0, "centre_eV": -7.21, "lower_mark_eV": -7.3, "upper_mark_eV": -7.1}}, "states_at_the_fermi_level_per_eV_per_atom": 0.6, "mean_states_per_eV_per_atom_in_ranges_from_the_fermi_level": {"−1.5 to 0 eV": 0.53, "−0.3 to 0 eV": 0.66, "0 to 0.3 eV": 0.53, "0 to 1.5 eV": 0.45}, "shares_at_the_fermi_level_percent": {"Ca 3d": 49, "the rest": 51}, "states_at_the_fermi_level_per_eV_per_atom_of_its_element": {"Ca 3d": 0.71, "Zn 3d": 0.005}}, "structure": {"cell": {"a": 5.033, "b": 7.203, "c": 15.263}, "sites": [["Ca", "2a", 0, 0, 0], ["Ca", "4i", 0, 0, 0.3264], ["Ca", "4j", 0.5, 0, 0.1647], ["Mg", "2d", 0.5, 0, 0.5], ["Zn", "4h", 0, 0.2225, 0.5], ["Zn", "8l", 0, 0.2694, 0.1567]], "relaxed_in": "r²SCAN", "starting_structure": "a calculated one from the Alexandria database"}, "ground_state": {"method": "r²SCAN", "program": "our DFT code", "energy_above_hull_meV_per_atom": 66, "magnetic_order": "none"}, "notes_on_the_results": {"notes": ["Within 1.5 eV of the Fermi level the density of states, per eV and atom and averaged over about 0.1 eV, is highest (0.72) at −0.50 eV. It stays above half of that from −1.13 to +0.88 eV. Within 1.5 eV of the Fermi level it is lowest (0.27) at the lower end of that range.", "The rest of the states lies in shells that aren't named, such as most elements' outer s, or in no orbital, as between the atoms. At the Fermi level it is so large that the named shells are a poor description. Most metals' empty p shells aren't projected on, so their neighbours' counts and shares take in part of that weight."]}, "run_times": {"this_property": ["Our DFT code, r²SCAN single point with density of states, 2 runs (12 atoms, 8×8×8 k-mesh, 14×14×14 k-mesh for the density of states): 54 to 72 s each on 16 vCPUs (AMD EPYC).", "Of these, the runs added for the analysis of the shells (methods run: r²SCAN) used 19 vCPU-minutes.", "Of these, the runs added for the analysis of the Fermi level (methods run: r²SCAN) used 14 vCPU-minutes.", "A calculation may also rest on runs that weren't added for it."]}}